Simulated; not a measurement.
{"formula": "Ba2Pt3CuSi4", "space_group": "P-4m2", "property": "electric field gradients and quadrupole couplings", "method": {"name": "r²SCAN", "program": "dft", "known_error": "These runs use's own PAW data, which differ from the ground state's."}, "notes": ["The gradients are for atoms at rest. Vzz is the tensor's principal value of largest size. A coupling is the size of eQVzz/h, for the isotope's tabulated quadrupole moment Q (Stone, IAEA, INDC(NDS)-0833, 2021). A site's number counts its element's sites in the structure's order.", "Spin–orbit coupling is left out, which can move the gradients at and beside Pt. In our tests it moved some heavy elements' by next to nothing, and Bi's in Bi₂Se₃ by over half."], "caution": "Some of these results are doubtful; see the notes after them.", "values": {"sites": {"Ba": {"Vzz_1e21_V_per_m2": 2.73, "asymmetry": 0.42, "isotope": "137Ba", "quadrupole_coupling_size_MHz": 15.6, "highest_NQR_line_MHz": 8.02}, "Pt1": {"Vzz_1e21_V_per_m2": 16.0, "asymmetry": 0.0, "Vzz_axis": "along c"}, "Pt2": {"Vzz_1e21_V_per_m2": 3.37, "asymmetry": 0.93, "Vzz_axis": "along c (towards a neighbouring Si)"}, "Cu": {"Vzz_1e21_V_per_m2": 1.07, "asymmetry": 0.0, "isotope": "63Cu", "quadrupole_coupling_size_MHz": 5.71, "highest_NQR_line_MHz": 2.85}, "Si1": {"Vzz_1e21_V_per_m2": -3.22, "asymmetry": 0.0}, "Si2": {"Vzz_1e21_V_per_m2": -2.95, "asymmetry": 0.0}, "Si3": {"Vzz_1e21_V_per_m2": 1.0, "asymmetry": 0.64}}}, "structure": {"cell": {"a": 4.394, "c": 10.125}, "sites": [["Ba", "2g", 0, 0.5, 0.2508], ["Pt", "1a", 0, 0, 0], ["Pt", "2g", 0, 0.5, 0.6149], ["Cu", "1b", 0.5, 0.5, 0], ["Si", "1c", 0.5, 0.5, 0.5], ["Si", "1d", 0, 0, 0.5], ["Si", "2g", 0, 0.5, 0.882]], "relaxed_in": "r²SCAN", "starting_structure": "a guess, made by putting other elements into a known structure and scaling its cell"}, "ground_state": {"method": "r²SCAN", "program": "dft", "energy_above_hull_meV_per_atom": 142, "magnetic_order": "none"}, "notes_on_the_results": {"notes": ["By Löwdin's projections in the DFT code, Pt1's d orbitals hold 9.00 electrons, and dxy + dx²−y² − (dxz + dyz)/2 − dz² is −0.06, with z along the axis of Vzz; Pt2's d orbitals hold 8.94 electrons, and dxy + dx²−y² − (dxz + dyz)/2 − dz² is −0.11, with z along the axis of Vzz. These counts move charge from anions to cations, so they compare only between sites with like neighbours, and to about 0.03 electron. A positive imbalance makes Vzz more positive, but uneven p orbitals, which aren't counted, often outweigh it.", "The gradient at Pt1 and Pt2 is what is left of large parts that cancel.", "At Ba, Cu, Si1, Si2 and Si3, a coarser mesh of k-points may change the gradient by up to a quarter, or by 0.04 × 10²¹ V/m² where it is small.", "We haven't compared a gradient at Pt1 and Pt2 with measurement, so the known error doesn't cover it.", "Where the asymmetry is near 1, Vzz's sign and axis say little."]}, "run_times": {"this_property": ["r²SCAN single point with electric field gradients (10 atoms, 2,028 k-points): 3.6 min on 4 vCPUs (Intel Xeon).", "r²SCAN single point with electric field gradients on a coarser k-mesh as a check (10 atoms, 968 k-points): 83 s on 4 vCPUs (Intel Xeon).", "r²SCAN single point (10 atoms, 432 k-points): 38 s on 4 vCPUs (AMD EPYC).", "Together these used 22 vCPU-minutes."]}}